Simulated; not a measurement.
{"formula": "Cs2NaPuF6", "space_group": "Fm-3m", "property": "electric field gradients and quadrupole couplings", "method": {"name": "r²SCAN+U (U = 1 eV on Pu)", "program": "dft", "known_error": "In our tests on 74 crystals, none a known magnet or with a U, 83 quadrupole couplings lay typically 10% from the measured ones, but small ones can be far off, and in four salts with nearly degenerate d orbitals Fe's Mössbauer splittings were mostly 1.6 to 3 times too large."}, "notes": ["The gradients are for atoms at rest. Vzz is the tensor's principal value of largest size. A coupling is the size of eQVzz/h, for the isotope's tabulated quadrupole moment Q (Stone, IAEA, INDC(NDS)-0833, 2021).", "Spin–orbit coupling is left out, which can move the gradients at and beside Pu. In our tests it moved some heavy elements' by next to nothing, and Bi's in Bi₂Se₃ by over half.", "The remaining notes are on the crystal's structure and ground state.", "With spin–orbit coupling a gap in r²SCAN+U is usually too narrow, so it needn't be nearer the real one than the gap without.", "r²SCAN+U can choose the wrong magnetic order, or give one to a crystal that really has none."], "caution": "The crystal's structure or ground state is in some doubt; see the notes after the results.", "values": {"sites": {"Cs": {"Vzz_1e21_V_per_m2": 0.199, "asymmetry": 0.0, "isotope": "133Cs", "quadrupole_coupling_size_MHz": 0.016, "highest_NQR_line_MHz": 0.004}, "Na": {"Vzz_1e21_V_per_m2": -0.113, "asymmetry": 0.0, "isotope": "23Na", "quadrupole_coupling_size_MHz": 0.285, "highest_NQR_line_MHz": 0.142}, "Pu": {"Vzz_1e21_V_per_m2": null}, "F": {"Vzz_1e21_V_per_m2": 1.51, "asymmetry": 0.05, "Vzz_axis": "along ⟨100⟩ (along its bonds to Na and Pu)"}}}, "structure": {"cell": {"a": 9.188}, "sites": [["Cs", "8c", 0.25, 0.25, 0.25], ["Na", "4a", 0, 0, 0], ["Pu", "4b", 0.5, 0.5, 0.5], ["F", "24e", 0.2512, 0, 0]], "relaxed_in": "r²SCAN+U (U = 1 eV on Pu)", "starting_structure": "a calculated one from the Alexandria database"}, "ground_state": {"method": "r²SCAN+U", "program": "dft", "energy_above_hull_meV_per_atom": 8, "magnetic_order": "ferromagnetic", "kind_of_order_is_decided_in_this_method": false}, "notes_on_the_results": {"notes": ["In 10²¹ V/m², Vzz comes out as +4.42 (asymmetry 0.00) at Pu. That isn't given as a value, since the f shell may be partly filled, and this calculation can't be relied on for which of its orbitals are filled.", "Among the atoms of F, Vzz lies along 3 different directions.", "By Löwdin's projections, F's p orbital along the axis of Vzz holds 1.86 electrons, and the two across it 1.87 each on average. These counts move charge from anions to cations, so they compare only between sites with like neighbours, and to about 0.03 electron. In our tests an imbalance of under 0.2 electron followed the gradient poorly.", "The gradients are those of the magnetic state, whose order, uneven filling of the orbitals or slight distortion can give a site a gradient or an asymmetry that the structure's symmetry forbids. Where it makes a site's atoms differ, the largest is given. Vzz runs from +0.37 to +1.51 at F. An NQR line leaves out the hyperfine field of that order, which would split it.", "The remaining notes are on the crystal's structure and ground state.", "The ground state's moments on plutonium are the spins alone, without the orbital moments that spin–orbit coupling brings. The real moments on plutonium, and their order, may be quite different, or they may vanish.", "The magnetic order is undecided, since the lowest states are too close to rank with confidence.", "An order of the f orbitals strains the crystal by up to 0.6% and shifts atoms by up to 0.02 Å, which is averaged out in the structure that is given.", "The electrons with a U may settle in several states, and this is the lowest that a search found in this cell."]}, "run_times": {"this_property": ["r²SCAN+U single point with electric field gradients (10 atoms, 6×6×6 k-mesh, spin-polarised): 45 s on 4 vCPUs (Intel Xeon).", "r²SCAN+U single point (10 atoms, 6×6×6 k-mesh, spin-polarised): 65 s on 4 vCPUs (Intel Xeon).", "Together these used 7.3 vCPU-minutes."]}}